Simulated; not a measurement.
{"formula": "Ba8In8O19", "space_group": "Cm", "property": "refractive index and optical absorption", "method": {"name": "r²SCAN by independent particles, moved to HSE06's gap, without excitons, local fields, phonons or spin–orbit coupling", "program": "dft", "known_error": "In our tests on 54 crystals with direct gaps over 1.2 eV, it missed the refractive index measured below the gap by 3% on average, while Abbe numbers were about a quarter too high, and absorption near the edge was often only half the measured."}, "notes": ["The onsets share the error of HSE06's gap. In our tests on 31 oxides and halides of Zn, Cd, Ga, In, Ge, Sn or Sb, HSE06's gap was nearly always narrower than the measured one, by 0.55 eV on average.", "The remaining notes are on the crystal's structure and ground state.", "The gap of an oxide of Zn, Cd, In or tetravalent Sn in r²SCAN is often half the real one."], "structure": {"cell": {"a": 8.632, "b": 16.593, "c": 8.498, "beta": 91.66}, "sites": [["Ba", "4b", 0, 0.1372, 0], ["Ba", "4b", -0.0008, 0.36, 0.5024], ["Ba", "4b", 0.0183, 0.3614, 0.9884], ["Ba", "4b", 0.0235, 0.1454, 0.4871], ["In", "2a", 0.2398, 0, 0.7801], ["In", "2a", 0.3007, 0, 0.2261], ["In", "2a", 0.7503, 0, 0.3308], ["In", "2a", 0.8013, 0, 0.6852], ["In", "4b", 0.2585, 0.2526, 0.2419], ["In", "4b", 0.2576, 0.2527, 0.7441], ["O", "2a", 0.0053, 0, 0.8278], ["O", "2a", 0.365, 0, 0.9926], ["O", "2a", 0.5077, 0, 0.3554], ["O", "4b", 0.0074, 0.2412, 0.7469], ["O", "4b", 0.008, 0.2595, 0.2471], ["O", "4b", 0.2162, 0.1133, 0.2605], ["O", "4b", 0.2198, 0.3883, 0.7602], ["O", "4b", 0.2604, 0.2583, 0.4926], ["O", "4b", 0.2619, 0.243, 0.9933], ["O", "4b", 0.275, 0.1144, 0.702], ["O", "4b", 0.2832, 0.39, 0.2181]], "relaxed_in": "r²SCAN", "starting_structure": "a calculated one from the Materials Project"}, "values": {"refractive_index_at_long_wavelengths": 2.04, "electronic_permittivity": 4.17, "refractive_index_at_589_nm": 2.14, "refractive_index_at_589_nm_by_polarisation": {"nearly perpendicular to the bc plane": 2.09, "along b": 2.15, "at 4° from c": 2.18}, "birefringence_at_long_wavelengths": 0.059, "birefringence_at_589_nm": 0.094, "abbe_number": null, "onset_of_direct_absorption_at_1_per_μm_eV": 2.8, "onset_above_band_gap_eV": 0.29, "onset_of_direct_absorption_at_10_per_μm_eV": 3.53, "direct_absorption_at_589_nm_per_μm": 0, "efficiency_of_an_ideal_solar_cell_0.5_μm_thick_by_direct_absorption_percent": 6.3}, "ground_state": {"method": "r²SCAN", "program": "dft", "energy_above_hull_meV_per_atom": 15, "magnetic_order": "none"}, "notes_on_the_results": {"notes": ["Every transition is moved up by 0.73 eV, which makes the least direct gap 2.69 eV, as in HSE06. The band gap in HSE06 is 2.51 eV, and without phonons nothing is absorbed between the two.", "The transition across r²SCAN's least direct gap, at Γ, is forbidden or nearly so: its Kane energy 2|p|²/m is under 0.01 eV. The first transition at that point whose mean Kane energy is 1 eV or more lies 0.76 eV higher.", "Some polarisation reaches 1 per μm at 2.79 eV, and at 3.35 eV all of them do, a spread of 0.56 eV. The first polarisation lies nearly perpendicular to the ab plane and the last along b, 90° apart.", "Up to 10 eV, the mean ε₂, smoothed, has peaks of 2.4 at 3.6 eV, 2.0 at 4.1 eV, 2.7 at 5.5 eV and 3.9 at 7.8 eV.", "The mean index rises by 0.1023 from 656 to 486 nm, for an Abbe number of 11.1, which doesn't count, since the crystal absorbs at or near those wavelengths.", "Sunlight (AM1.5G) offers 6.1 mA/cm² above the band gap of 2.51 eV, of which a film 500 nm thick on a mirror, with no reflection at its front, absorbs 3.1 by direct transitions. With only the radiative loss of a perfect absorber with that gap, a film's efficiency would be 6.3%."]}, "run_times": {"this_property": ["HSE06 single point with band energies (35 atoms, 3×3×3 k-mesh, bands at 6 k-points): 61 s on 32 vCPUs (AMD EPYC).", "r²SCAN single point with independent-particle optics, 2 runs (35 atoms, 32 k-points): 43 s (1 k-point for the optics, 93 empty bands) and 19 min (161 empty bands) on 16 vCPUs (AMD EPYC).", "Together these used 5.9 vCPU-hours."]}}